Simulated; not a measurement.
{"formula": "Ba3SrCa5", "space_group": "P6_3/mcm", "property": "Bader charges", "method": {"name": "r²SCAN, with Bader's analysis of the density", "program": "our DFT code", "known_error": "In our tests on over 100 crystals, our DFT code's and VASP's mean charges of an element differed by 0.01 e in the median, and by about 0.3 e at most, in perchlorates, where our DFT code's match a calculation with all the electrons."}, "notes": ["Sites are numbered by element in the order of the structure's list, and are given only where an element's atoms differ by 0.05 e or more.", "A range is over the atoms of one site, which the magnetic order or its distortion makes unlike.", "A Bader charge is not an oxidation state: in a salt it's usually smaller, and in an alloy it also counts how the atoms share the space.", "Our own script averages the atoms' charges, and gives any maximum of the density on a bond between two like atoms of a non-metal or metalloid to those atoms.", "Electrons between the atoms, as in an electride, count as an atom's unless the density has a maximum there."], "caution": "The crystal's structure or ground state is in some doubt; see the notes after the results.", "structure": {"cell": {"a": 11.595, "c": 7.942}, "sites": [["Ba", "6g", 0.3408, 0, 0.25], ["Sr", "2b", 0, 0, 0], ["Ca", "4d", "1/3", "2/3", 0], ["Ca", "6g", 0.6672, 0, 0.25]], "relaxed_in": "r²SCAN", "starting_structure": "a calculated one from the Alexandria database"}, "values": {"mean_charges_e": {"Ba": 0.53, "Sr": 0.76, "Ca": -0.47}, "charges_of_unlike_sites_e": {"Ca1": {"from": 0.46, "to": 0.53}, "Ca2": -1.11}, "mean_basin_volumes_Å3": {"Ba": 46.3, "Sr": 36.6, "Ca": 57.3}}, "ground_state": {"method": "r²SCAN", "program": "our DFT code", "energy_above_hull_meV_per_atom": 48, "magnetic_order": "ferrimagnetic"}, "notes_on_the_results": {"notes": ["The remaining notes are on the crystal's structure and ground state.", "DFT often gives a metal weak moments that the real one lacks, so this one's may not be real.", "In its magnetic order, a distortion shifts atoms by up to 0.02 Å, which is averaged out in the structure that is given."]}, "run_times": {"this_property": ["Our DFT code, r²SCAN single point with Bader charges, with its SCF unconverged (36 atoms, 60 k-points, spin-polarised): 10 min on 16 vCPUs (AMD EPYC).", "Our DFT code, r²SCAN single point with Bader charges (36 atoms, 60 k-points, spin-polarised): 42 min on 32 vCPUs (Intel Xeon).", "Together these used 25 vCPU-hours."]}}